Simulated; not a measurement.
{"formula": "TiFe14Ga", "space_group": "Cmmm", "property": "Bader charges", "method": {"name": "r²SCAN, with Bader's analysis of the density", "program": "our DFT code", "known_error": "In our tests on over 100 crystals, our DFT code's and VASP's mean charges of an element differed by 0.01 e in the median, and by about 0.3 e at most, in perchlorates, where our DFT code's match a calculation with all the electrons."}, "notes": ["Sites are numbered by element in the order of the structure's list, and are given only where an element's atoms differ by 0.05 e or more.", "A Bader charge is not an oxidation state: in a salt it's usually smaller, and in an alloy it also counts how the atoms share the space.", "Our own script averages the atoms' charges, and gives any maximum of the density on a bond between two like atoms of a non-metal or metalloid to those atoms.", "Electrons between the atoms, as in an electride, count as an atom's unless the density has a maximum there.", "The remaining notes are on the crystal's structure and ground state.", "r²SCAN puts the magnetic metals Cr, Fe and Co too low in energy beside many of their compounds, so one that has been made can seem unstable, most of all where that element is among its competing phases.", "r²SCAN can give a metal moments that are too large, or that the real one lacks, and can choose the wrong order."], "values": {"mean_charges_e": {"Ti": 1.21, "Fe": -0.07, "Ga": -0.23}, "charges_of_unlike_sites_e": {"Fe1": 0.02, "Fe2": -0.01, "Fe3": -0.25, "Fe4": 0.02, "Fe5": -0.03, "Fe6": -0.11}, "mean_basin_volumes_Å3": {"Ti": 9.5, "Fe": 12.1, "Ga": 13.6}}, "structure": {"cell": {"a": 5.81, "b": 8.154, "c": 8.12}, "sites": [["Ti", "2a", 0, 0, 0], ["Fe", "2c", 0.5, 0, 0.5], ["Fe", "2d", 0, 0, 0.5], ["Fe", "4e", 0.25, 0.25, 0], ["Fe", "4f", 0.25, 0.25, 0.5], ["Fe", "8n", 0, 0.2516, 0.2507], ["Fe", "8o", 0.2491, 0, 0.2576], ["Ga", "2b", 0.5, 0, 0]], "relaxed_in": "r²SCAN", "starting_structure": "a calculated one from the Alexandria database"}, "ground_state": {"method": "r²SCAN", "program": "our DFT code", "energy_above_hull_meV_per_atom": 11, "magnetic_order": "ferrimagnetic"}, "run_times": {"this_property": ["Our DFT code, r²SCAN single point with Bader charges (16 atoms, 1,024 k-points, spin-polarised): 2.4 min on 16 vCPUs (AMD EPYC)."]}}